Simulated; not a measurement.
{"material": "amorphous SiO₂/largely crystalline HfO₂ with an oxide layer of 75% Ba and 25% Pb", "family": "dipole layers between amorphous silica and largely crystalline hafnia", "design": {"dopant": "Pb", "codopant": "Ba", "share": 75}, "added_cations_1e14_per_cm2": {"Ba": 5.44, "Pb": 1.81}, "method": "Learned potentials made this structure. NEP89 quenched the two films, and PET-MAD relaxed them, and then, with every mass set to 25 u, melted the middle of the stack at 5000 K, held it at 3200 K for 4.5 ps, cooled it to 1400 K in 9 ps and then to 100 K, and relaxed it. r²SCAN at 500 eV (PAW, Γ point, dipole correction) then relaxed it for up to 12 steps, towards 0.12 eV/Å. Atoms tagged 0 stayed where the potentials put them, and those tagged 2 moved as one body. The undoped stacks' and crystalline oxides' values were calculated beforehand in the DFT code, with the same PAW files. A threshold shift is the vacuum step of a blank, which is the same stack with a layer of HfO₂, less this stack's.", "check_against_measurements": "This method missed its check: for six elements, differences between mean shifts were 0.32 V off, where 0.25 was allowed and predicting no change gives 0.44. That supports a large change's direction, and not its size. The other quantities are unchecked. No measured shift was compared for Ba. No measured shift was compared for Pb.", "limits": "There is no silicon channel, gate metal or fixed charge, and the layer was put at the interface by hand. The potentials have no explicit long-range electrostatics. PET-MAD's energies favour large dipoles more than r²SCAN's do, so it probably exaggerates differences between layers. The slab's free faces can set its gap. The melt's height is fixed by an assumed volume for each oxide, which the added thickness mostly repeats.", "note": "This is one small glass. Its step scatters from glass to glass by 0.6 to 1.2 V, depending on the layer, so only the mean of many is a prediction. A state's shares are as the DFT code divides it among the atoms, and another division would give other shares.", "zero_of_the_shifts": "The blank only adds HfO₂ to HfO₂, which should shift nothing, yet its vacuum step lies 0.26 ± 0.05 V from that of the stack with no layer, for an unknown cause. So the zero of these shifts is unsure by about that much, and those from the blank were mostly more negative than the measured ones.", "threshold_shift_of_all_cells_V": {"mean": -1.368, "standard_error": 0.085, "cells": 128, "mean_from_the_stack_with_no_layer": -1.103}, "r2SCAN": {"vacuum_step_hafnia_less_silica_eV": 2.255, "slab_gap_eV": 1.829, "highest_filled_state_shares": {"O": 0.93, "Si": 0.0, "Hf": 0.04, "Ba": 0.03, "Pb": 0.0}, "lowest_empty_state_shares": {"O": 0.71, "Si": 0.25, "Hf": 0.0, "Ba": 0.03, "Pb": 0.01}, "threshold_shift_V": -3.638, "largest_force_left_eV_per_angstrom": 0.191, "dopants": {"Ba": {"effective_coordination_number": 4.67, "oxygen_bond_angstrom": 2.649, "share_of_its_oxygens_on_Si": 0.6, "share_of_its_oxygens_on_Hf": 0.4}, "Pb": {"effective_coordination_number": 3.21, "oxygen_bond_angstrom": 2.278, "share_of_its_oxygens_on_Si": 0.71, "share_of_its_oxygens_on_Hf": 0.29}}, "Si_O_Si_bridges": 43, "oxygens_on_one_Si": 10, "O_O_bonds": 0}, "structure_from_the_learned_potentials": {"cell_angstrom": [10.5, 10.5, 30.0], "elements": "O O O O O O O O Si O Si O O O Si O Si O O Si O Si O O Si Si Si O O O Si O O O Si O Si O O O Si O O O O O O O O Si Si Si Si O Si O O O O Si O O Si O Si O Si O O O Si Si Hf O O Hf Hf O O O O Hf O O O O O Hf O Hf O O O O Hf O O Hf O Hf O Hf O O O O O O Hf O O O O Hf Hf Hf O Hf O O Hf O O O Hf O Hf O O O Hf Hf O O Hf O Hf O O O Hf O Hf O O Ba Pb Ba O Ba Ba Ba O O Ba O Pb O O O", "tags": "0010101011011011001010000001111001010101011010001010001011110011101010112121222212122121111211212112121222112222121121221121221221221121111212111111111111111111", "positions_angstrom": [[5.346, 7.885, 5.664], [6.791, 5.822, 6.065], [5.924, 0.424, 10.32], [0.037, 2.566, 6.88], [7.339, 6.371, 12.319], [3.437, 4.273, 8.299], [8.478, 4.059, 12.25], [1.665, 0.792, 5.912], [2.816, 9.618, 12.791], [5.773, 4.282, 12.13], [1.586, 2.216, 6.674], [7.25, 4.971, 10.071], [9.556, 0.529, 14.664], [2.336, 8.826, 7.41], [7.146, 10.2, 9.492], [1.948, 3.526, 10.272], [7.77, 0.373, 6.512], [4.191, 5.452, 6.04], [3.025, 6.678, 14.978], [1.474, 7.513, 7.887], [5.179, 1.846, 12.352], [8.383, 5.905, 6.334], [7.542, 0.557, 8.108], [5.347, 9.317, 7.86], [9.937, 8.491, 6.124], [5.214, 8.133, 8.975], [2.143, 9.734, 6.049], [3.252, 3.69, 12.609], [2.794, 5.893, 11.25], [4.086, 8.003, 10.101], [0.062, 9.922, 14.041], [5.153, 6.782, 8.06], [8.458, 3.424, 8.199], [3.457, 0.093, 11.575], [2.932, 2.97, 9.114], [1.649, 10.434, 13.546], [5.375, 6.476, 6.462], [7.372, 8.772, 13.051], [8.534, 5.994, 7.959], [2.159, 8.433, 11.82], [9.028, 3.075, 6.701], [5.087, 3.281, 14.578], [9.809, 4.738, 10.06], [8.937, 9.77, 6.213], [0.693, 4.527, 12.263], [9.098, 7.178, 5.587], [3.725, 9.862, 5.608], [1.899, 6.135, 7.107], [8.493, 10.228, 10.35], [8.52, 4.809, 9.069], [4.263, 7.667, 14.777], [2.922, 4.879, 6.868], [5.168, 9.394, 6.232], [10.449, 7.977, 7.578], [7.049, 7.296, 13.695], [0.84, 8.941, 5.345], [6.681, 8.572, 9.61], [10.026, 2.266, 11.294], [10.038, 9.714, 12.474], [2.21, 4.427, 11.636], [6.382, 10.398, 5.799], [2.355, 1.893, 8.06], [2.693, 7.4, 10.702], [4.044, 2.121, 9.923], [4.813, 3.324, 13.046], [8.192, 1.866, 6.004], [4.636, 1.096, 11.035], [2.261, 3.598, 6.076], [1.607, 7.402, 9.485], [8.988, 4.465, 5.849], [9.912, 3.83, 11.446], [7.171, 4.909, 11.709], [3.992, 2.427, 24.23], [0.671, 4.415, 17.001], [2.703, 4.18, 24.6], [5.567, 7.655, 19.418], [1.326, 4.179, 23.13], [0.204, 9.43, 22.834], [7.984, 5.922, 22.639], [7.979, 9.424, 22.639], [1.63, 9.465, 19.007], [3.989, 9.427, 24.231], [6.889, 6.047, 19.086], [5.457, 5.928, 22.832], [5.143, 7.677, 24.651], [9.656, 2.327, 18.812], [2.73, 9.428, 22.647], [5.631, 4.243, 19.268], [1.664, 6.075, 18.985], [0.393, 4.219, 18.923], [6.955, 2.445, 19.038], [7.948, 7.676, 24.592], [9.382, 7.726, 20.812], [4.099, 0.668, 20.714], [1.326, 7.68, 23.132], [9.402, 4.201, 20.514], [2.698, 0.678, 24.602], [3.005, 9.463, 20.515], [1.576, 7.708, 21.015], [3.994, 5.927, 24.228], [9.664, 6.115, 18.861], [6.578, 4.179, 23.125], [5.734, 4.229, 17.312], [10.389, 7.68, 24.655], [5.145, 4.178, 24.652], [2.7, 7.68, 24.603], [9.642, 9.437, 18.839], [1.604, 4.206, 20.884], [9.237, 9.427, 24.223], [2.734, 5.931, 22.646], [0.207, 2.43, 22.834], [5.453, 9.43, 22.835], [4.123, 4.205, 20.743], [9.239, 2.428, 24.224], [5.631, 0.757, 19.233], [0.353, 0.706, 19.371], [5.14, 0.679, 24.654], [3.008, 2.472, 20.495], [7.947, 0.68, 24.588], [10.387, 0.678, 24.652], [0.351, 7.71, 19.41], [6.933, 9.247, 18.966], [7.95, 4.181, 24.601], [6.823, 7.72, 21.029], [6.57, 0.679, 23.122], [7.981, 2.436, 22.64], [8.228, 9.433, 20.5], [0.21, 5.93, 22.839], [10.392, 4.177, 24.654], [1.569, 0.67, 21.002], [1.324, 0.679, 23.13], [9.239, 5.926, 24.226], [4.102, 7.714, 20.81], [9.393, 0.672, 20.766], [6.573, 7.679, 23.122], [4.425, 2.435, 18.981], [2.972, 5.907, 20.509], [3.877, 9.004, 13.798], [1.659, 2.359, 18.986], [2.732, 2.425, 22.648], [8.304, 5.929, 20.482], [5.454, 2.43, 22.834], [8.325, 2.476, 20.484], [6.858, 0.623, 20.925], [5.48, 6.966, 13.944], [7.282, 2.726, 16.47], [3.911, 10.177, 16.736], [3.461, 4.562, 16.478], [6.915, 4.191, 20.978], [0.228, 6.159, 15.148], [0.609, 0.31, 10.442], [8.022, 9.084, 16.523], [4.928, 8.318, 16.114], [8.037, 6.928, 14.887], [7.993, 0.962, 12.726], [4.374, 5.987, 18.953], [8.855, 8.157, 11.412], [4.396, 9.412, 18.891], [0.149, 8.63, 14.968], [5.914, 0.588, 17.174]]}, "structure_after_r2SCAN": {"cell_angstrom": [10.5, 10.5, 30.0], "elements": "O O O O O O O O Si O Si O O O Si O Si O O Si O Si O O Si Si Si O O O Si O O O Si O Si O O O Si O O O O O O O O Si Si Si Si O Si O O O O Si O O Si O Si O Si O O O Si Si Hf O O Hf Hf O O O O Hf O O O O O Hf O Hf O O O O Hf O O Hf O Hf O Hf O O O O O O Hf O O O O Hf Hf Hf O Hf O O Hf O O O Hf O Hf O O O Hf Hf O O Hf O Hf O O O Hf O Hf O O Ba Pb Ba O Ba Ba Ba O O Ba O Pb O O O", "tags": "0010101011011011001010000001111001010101011010001010001011110011101010112121222212122121111211212112121222112222121121221121221221221121111212111111111111111111", "positions_angstrom": [[5.346, 7.885, 5.664], [6.791, 5.822, 6.065], [6.095, 0.526, 10.311], [0.037, 2.566, 6.88], [7.129, 6.579, 12.102], [3.437, 4.273, 8.299], [8.422, 4.304, 12.264], [1.665, 0.792, 5.912], [2.967, 9.8, 12.572], [5.711, 4.352, 11.986], [1.586, 2.216, 6.674], [7.22, 4.97, 10.005], [9.866, 1.263, 14.357], [2.336, 8.826, 7.41], [7.241, 10.166, 9.509], [1.952, 3.462, 10.294], [7.77, 0.373, 6.512], [4.191, 5.452, 6.04], [3.306, 7.442, 15.176], [1.474, 7.513, 7.887], [5.122, 1.887, 12.276], [8.383, 5.905, 6.334], [7.542, 0.557, 8.108], [5.347, 9.317, 7.86], [9.937, 8.491, 6.124], [5.214, 8.133, 8.975], [2.143, 9.734, 6.049], [3.238, 3.734, 12.605], [2.73, 5.904, 11.243], [4.083, 7.961, 10.082], [0.308, 10.528, 13.925], [5.153, 6.782, 8.06], [8.458, 3.424, 8.199], [3.542, 0.098, 11.213], [2.932, 2.97, 9.114], [1.847, 10.795, 13.181], [5.375, 6.476, 6.462], [7.397, 8.992, 12.846], [8.534, 5.994, 7.959], [2.221, 8.491, 11.827], [9.028, 3.075, 6.701], [5.219, 3.397, 14.453], [9.804, 4.81, 10.051], [8.937, 9.77, 6.213], [0.664, 4.529, 12.243], [9.098, 7.178, 5.587], [3.725, 9.862, 5.608], [1.899, 6.135, 7.107], [8.636, 10.138, 10.271], [8.52, 4.809, 9.069], [4.589, 8.273, 14.762], [2.922, 4.879, 6.868], [5.168, 9.394, 6.232], [10.449, 7.977, 7.578], [7.162, 7.509, 13.522], [0.84, 8.941, 5.345], [6.668, 8.586, 9.609], [9.815, 2.388, 11.243], [10.097, 9.995, 12.517], [2.17, 4.427, 11.641], [6.382, 10.398, 5.799], [2.355, 1.893, 8.06], [2.683, 7.419, 10.709], [4.172, 2.207, 9.788], [4.822, 3.38, 12.956], [8.192, 1.866, 6.004], [4.733, 1.163, 10.894], [2.261, 3.598, 6.076], [1.608, 7.421, 9.48], [8.988, 4.465, 5.849], [9.825, 3.944, 11.473], [7.093, 5.064, 11.636], [4.785, 3.424, 23.726], [1.302, 5.073, 16.611], [3.496, 5.177, 24.096], [6.245, 8.639, 18.958], [2.119, 5.176, 22.626], [0.997, 10.427, 22.33], [8.777, 6.92, 22.136], [8.771, 10.421, 22.135], [2.336, 10.444, 18.493], [4.781, 10.424, 23.727], [7.591, 7.076, 18.521], [6.25, 6.925, 22.328], [5.935, 8.674, 24.147], [10.365, 3.266, 18.368], [3.523, 10.425, 22.144], [6.378, 5.247, 18.721], [2.307, 6.964, 18.535], [1.154, 5.087, 18.552], [7.677, 3.414, 18.531], [8.741, 8.673, 24.088], [10.155, 8.697, 20.304], [4.892, 1.641, 20.216], [2.118, 8.677, 22.628], [10.132, 5.243, 19.952], [3.49, 1.675, 24.098], [3.721, 10.446, 20.02], [2.344, 8.697, 20.478], [4.787, 6.924, 23.724], [10.303, 7.246, 18.169], [7.37, 5.176, 22.621], [6.479, 5.164, 16.763], [11.182, 8.677, 24.151], [5.937, 5.175, 24.149], [3.493, 8.677, 24.1], [10.323, 10.442, 18.372], [2.373, 5.145, 20.413], [10.03, 10.424, 23.719], [3.527, 6.928, 22.143], [0.999, 3.427, 22.33], [6.246, 10.427, 22.331], [4.879, 5.172, 20.198], [10.032, 3.426, 23.72], [6.383, 1.722, 18.757], [1.067, 1.66, 18.902], [5.933, 1.676, 24.151], [3.787, 3.429, 20.008], [8.74, 1.677, 24.084], [11.18, 1.676, 24.148], [1.073, 8.702, 18.888], [7.601, 10.279, 18.572], [8.743, 5.178, 24.097], [7.601, 8.671, 20.513], [7.363, 1.676, 22.619], [8.774, 3.434, 22.136], [8.988, 10.429, 20.045], [1.002, 6.928, 22.335], [11.184, 5.174, 24.15], [2.358, 1.648, 20.485], [2.116, 1.676, 22.626], [10.031, 6.924, 23.722], [4.846, 8.7, 20.348], [10.166, 1.655, 20.327], [7.366, 8.676, 22.618], [5.136, 3.392, 18.417], [3.698, 6.881, 20.016], [4.15, 9.36, 13.518], [2.403, 3.335, 18.508], [3.525, 3.422, 22.144], [9.013, 6.965, 19.933], [6.247, 3.427, 22.331], [9.045, 3.458, 20.0], [7.643, 1.659, 20.422], [5.673, 7.243, 14.072], [8.083, 3.603, 16.021], [4.618, 11.185, 16.273], [4.022, 5.035, 16.222], [7.675, 5.206, 20.427], [0.617, 6.935, 15.312], [0.609, 0.531, 10.456], [8.54, 9.756, 16.305], [5.469, 9.182, 15.769], [8.464, 7.154, 14.358], [7.919, 1.088, 12.733], [5.072, 6.978, 18.462], [9.134, 8.231, 11.624], [5.085, 10.394, 18.389], [0.437, 9.457, 15.08], [6.677, 1.458, 16.653]]}, "run_times": ["melt and quench of 2 cells with the learned potential PET-MAD, 64 runs (160 atoms): 2,989 to 5,808 s each on 4 vCPUs (AMD EPYC, Intel Xeon).", "r²SCAN relaxation, 128 runs (160 atoms): 133 to 1,210 s each on 16 vCPUs (AMD EPYC, Intel Xeon).", "HSE06 single point, 4 runs (160 atoms): 426 to 1,100 s each on 16 vCPUs (AMD EPYC, Intel Xeon)."]}